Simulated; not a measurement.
{"step": "Mo((CH3)3CN)2(N(CH3)2)2* → Mo((CH3)3CN)2(N(CH3)2)* + N(CH3)2*", "covered_by": "CO*, 16 in the cell, or 9.1 a nm²", "face": "Mo(110)", "about": "Part of a network of reactions for the thermal atomic layer deposition of Mo on itself. The slab was cut from the crystal at rev-vdW-DF2's lattice (a = 3.149 Å), and is 6.7 Å thick, with its lowest 50% of atoms held. In rev-vdW-DF2's tests of this slab with Cl, CO and an adatom, a finer k-mesh than the energies' moved an energy of adsorption by up to 0.03 eV (1.5%), a wider cell (where the site was the same) by 0.02 eV (0.8%), and more held layers by 0.02 eV (0.9%), where the percentages are of those energies' mean size. ", "method": "Plane-wave PAW DFT in our DFT code. rev-vdW-DF2 made the structures and vibrations, from starts that learned potentials proposed, and r²SCAN+rVV10, optB88-vdW and RPBE are single points on those structures. optB88-vdW is close kin to rev-vdW-DF2, so their agreement shows little. RPBE has no dispersion, so it binds large fragments too weakly, to the slab and to each other. A star marks what is adsorbed. Energies are electronic, with no zero-point energy unless they say so. PET-MAD ran with D3 dispersion. The slab is Mo100, with its lowest 50 atoms held, in a cell of 1.75 nm² by 27.5 Å, with a dipole correction. Its k-mesh is 2×2 shifted for structures and 3×3 for energies, which are extrapolated from a Gaussian smearing of 0.2 eV. Each energy had a search for lower electronic states. rev-vdW-DF2's also tested for a magnet, and the other methods have spin only where it found one. In a bond or a structure the slab's atoms are marked (s) and the layer's (l), and z is from the slab's highest atom under the layer alone. Atoms count as bonded within 1.22 times the sum of their covalent radii plus 0.1 Å, and hollows of different stacking aren't told apart. Wavenumbers are with the slab held still, so by the reduced mass the stretch of a bond to one of its atoms is too low, by up to about half where that atom is much the lighter. The layer is held still too, so the stretch of a heavy atom's bond to one of its light atoms can be several times too low. The layer's copies are spectators, and whatever the equation names is added to them. Every structure has that same count, which stay whole on the slab but are arranged anew, and its energy is taken against the layer alone, as its own search arranged it, which needn't be the lowest way. What is added can squeeze the spectators into the rest of a small cell, which can cost more than on a wide face at this coverage. Only a metal atom that is added, bare or in a complex, may bond to spectators, and not if one of its ligands is their like. Any other bond to one counts as another species, and so as another step. Whether such a layer would form, or last at a process's temperature, isn't tested here. Each reactant and product is at its lowest found, in a cell of its own with the whole layer. But Mo((CH3)3CN)2(N(CH3)2)2* was sought by landing the free molecule, so a lower form may lie behind a barrier. A path may pass through such a form, and the values still count from the given one.", "the_layer_alone_in_rev-vdW-DF2": {"copies_by_their_bonds": {"C to 1 Mo": 5, "C to 3 Mo": 4, "C to 2 Mo": 3, "C to 2 Mo; O to 1 Mo": 2, "C to 3 Mo; O to 1 Mo": 1, "C to 4 Mo; O to 2 Mo": 1}}, "search": "The learned potential PET-MAD began 18 scans and 40 guesses with the bonds half made, tried tops in 80 further arrangements of the spectators, and refined the lowest. DFT tried 2 of its lowest paths, and a lower one may exist. Moves between sites, of the spectators too, are taken to be faster than the step.", "known_errors": ["Against 15 barriers of small molecules on Ru, Rh, Ir and NiAl, derived from measurements (three are those of functionals that match molecular beams, one of them RPBE), the mean absolute error was 0.41 eV (46% of the mean size) in rev-vdW-DF2, 0.50 (55%) in r²SCAN+rVV10, 0.35 (39%) in optB88-vdW and 0.16 (18%) in RPBE. On average rev-vdW-DF2 put the 7 from the gas 0.56 eV (77%) too low, the 5 splittings on the surface 0.29 eV (31%) too low and the 3 recombinations 0.28 eV (22%) too high. In rev-vdW-DF2, 29 differences between them of over 0.2 eV (0.87 on average) were 58% off, and 86% had the right sign. So rev-vdW-DF2 missed our pass mark (0.2 eV and 25%, with differences under 50% off and 85% right in sign). RPBE met it. Trends between faces are barely tested. No measured case had a halogen, a precursor or a large ligand, or was on Mo or a silicide.", "In all 26 whole reactions that were checked against tabulated enthalpies (of metal halides, carbonyls and RuO₄), all four methods put the way from the gaseous precursor to the film too far uphill, by a mean 1.6 to 1.9 eV a molecule (47% to 57% of the mean size). Their spread doesn't show this error, and how it's shared among the steps is unknown.", "That check is of clean faces. Among spectators only two values were checked, water's binding among O on Ru and CO's barrier to burning among O on Rh (with 0.44 of a layer, against the measured 0.5), and the mean absolute error was 0.18 eV (20% of the mean size) in rev-vdW-DF2, 0.33 (37%) in r²SCAN+rVV10, 0.18 (21%) in optB88-vdW and 0.27 (30%) in RPBE. These are too few for a pass.", "A lower arrangement may exist. A fragment that is no step's reactant has seldom had such a start.", "Of 161 random states and tops on covered faces, a search twice as long from another seed found one lower by over 0.1 eV for 29 (18%), by 1.12 eV at most, and only a higher one for 25. It found one for 1 of the 2 that had none.", "In 14 random cases with no spin in the narrower cells, VASP's r²SCAN+rVV10 gave the saddles' heights over their two ends within 0.008 eV of this program's on average (1.0% of their mean size), and 0.04 eV at worst."], "outcome": "The top is a saddle that was converged on DFT's forces, with a negative curvature along its mode. DFT relaxations from its two sides gave the structures before and after it. Those could stop at 0.05 eV/Å, so either may be a shelf and no true minimum.", "top_above_the_reactants_eV": {"covered": {"rev-vdW-DF2": 0.02, "r²SCAN+rVV10": 0.03, "optB88-vdW": 0.02, "RPBE": -0.13, "range": "0.16 eV, of values near zero (0.01 eV without RPBE)"}, "clean": {"rev-vdW-DF2": 0.71, "r²SCAN+rVV10": 0.74, "optB88-vdW": 0.68, "RPBE": 0.64}}, "top_above_the_free_molecule_eV": {"covered": {"rev-vdW-DF2": -1.21, "r²SCAN+rVV10": -1.42, "optB88-vdW": -1.41, "RPBE": 1.8, "range": "3.22 eV, 221% of their mean size (0.21 eV without RPBE)", "signs": "differ, but only by RPBE's"}, "clean": {"rev-vdW-DF2": -3.97, "r²SCAN+rVV10": -4.54, "optB88-vdW": -4.01, "RPBE": 0.21}}, "rise_of_the_top_from_the_clean_face_eV": {"rev-vdW-DF2": 2.75, "r²SCAN+rVV10": 3.12, "optB88-vdW": 2.6, "RPBE": 1.59, "range": "1.53 eV, 61% of their mean size (0.52 eV without RPBE)", "signs": "agree"}, "rates": {"about": "By transition-state theory, at kT/h over the highest in free energy of the top and the two sides, with no tunnelling, diffusion or count of equivalent paths. Where two fragments meet, a constant is per site, and is to be multiplied by both coverages. The adsorbate's atoms vibrate harmonically on a rigid slab, with imaginary modes and those under 50 cm⁻¹ raised to that, which understates the entropy of what is loosely bound. They leave out the layer's own vibrations and the entropy of its arrangements. The products apart have no energy here, so no rise to them is counted.", "°C": [200, 300, 400], "forward": {"rev-vdW-DF2_zero_point_change_to_the_top_eV": -0.02, "rev-vdW-DF2_prefactor_over_the_top_at_300_°C_per_s": "4.9e+12", "log10_rate_constant_per_s": {"rev-vdW-DF2": [12.7, 12.8, 12.8], "r²SCAN+rVV10": [12.6, 12.6, 12.7], "optB88-vdW": [12.7, 12.7, 12.8], "RPBE": [13.0, 13.1, 13.1], "range": [0.4, 0.5, 0.4], "range_without_RPBE": [0.1, 0.2, 0.1]}}, "from_the_gas": {"about": "Of an ideal gas that is trapped at every collision, and then either leaves or takes this step, on 15 sites a nm². It assumes a free way to where the path begins, which may be a ready hole in the layer, so the real chance may be orders of magnitude lower.", "collisions_per_site_and_s_at_10_Pa": [4500.0, 4100.0, 3700.0], "log10_chance_per_collision_if_the_way_in_is_free": {"rev-vdW-DF2": [0.0, 0.0, -0.5], "r²SCAN+rVV10": [0.0, 0.0, 0.0], "optB88-vdW": [0.0, 0.0, 0.0], "RPBE": [-30.1, -26.3, -23.6], "range": [30.1, 26.3, 23.6], "range_without_RPBE": [0.0, 0.0, 0.5]}}}, "in_rev-vdW-DF2": {"apart": {"Mo((CH3)3CN)2(N(CH3)2)2*": "H to 1 Mo (×2); N to 1 Mo; C to 1 Mo; Mo to a spectator's O"}, "along_the_path": {"before": {"eV_against_the_top_on_the_structures_mesh": -0.03, "parting_Mo1–N43_Å": 2.54, "bonded": "H to 1 Mo (×2); N to 1 Mo; C to 1 Mo; Mo to a spectator's O"}, "top": {"eV_against_the_top_on_the_structures_mesh": 0.0, "parting_Mo1–N43_Å": 2.96, "bonded": "H to 1 Mo (×2); N to 1 Mo; C to 1 Mo; Mo to a spectator's O"}, "after": {"eV_against_the_top_on_the_structures_mesh": -0.96, "parting_Mo1–N43_Å": 4.86, "bonded": "H to 1 Mo; N to 2 Mo; Mo to a spectator's O"}}, "at_the_top": {"bonds_to_the_slab_Å": {"H41–Mo(s)": [2.12], "N43–Mo(s)": [2.17], "C44–Mo(s)": [2.67], "H47–Mo(s)": [2.04]}, "own_bonds_Å": {"C2–C6": 1.54, "C6–C7": 1.54, "C6–C11": 1.54, "Mo1–N15": 1.76, "C6–N15": 1.45, "C16–C20": 1.54, "C20–C21": 1.54, "C20–C25": 1.54, "Mo1–N29": 1.76, "C20–N29": 1.45, "Mo1–N34": 1.95, "C30–N34": 1.45, "N34–C35": 1.46, "C39–H41": 1.15, "C39–N43": 1.45, "N43–C44": 1.45, "C44–H47": 1.17}, "bader_charge_e": 0.45, "bader_charges_e": {"Mo1": 2.14, "C2": 0.03, "C6": 0.38, "C7": 0.03, "C11": 0.03, "N15": -1.02, "C16": 0.03, "C20": 0.39, "C21": 0.03, "C25": 0.03, "N29": -1.02, "C30": 0.34, "N34": -1.02, "C35": 0.33, "C39": 0.31, "N43": -1.06, "C44": 0.26}, "work_function_eV": {"the_layer_alone": 6.41, "with_it": 5.0}, "wavenumbers_cm-1": "25i 33 35 44 61 62 73 79 90 98 106 116 118 133 155 167 175 181 188 203 207 213 231 238 254 261 264 270 278 290 303 312 318 336 348 353 360 367 378 399 449 466 502 517 532 546 574 575 588 787 788 893 895 895 898 898 927 932 953 978 1003 1006 1007 1009 1019 1034 1046 1054 1096 1107 1115 1126 1151 1171 1174 1181 1187 1191 1197 1212 1231 1282 1324 1335 1337 1342 1345 1369 1374 1376 1380 1397 1403 1418 1419 1422 1424 1427 1429 1432 1435 1437 1440 1443 1446 1447 1449 1451 1462 1464 1514 2258 2436 2881 2889 2908 2936 2943 2946 2947 2949 2949 2951 2953 2957 3008 3009 3013 3014 3017 3022 3022 3026 3028 3029 3034 3037 3043 3043 3053 3071", "to_the_nearest_spectators_Å": ["Mo1–O(l) 2.12", "H4–O(l) 2.41", "H41–C(l) 2.41"], "structure_Å": "Mo1 0.00 0.00 4.26; C2 -1.11 -3.85 5.16; H3 -1.11 -4.74 5.81; H4 -0.93 -4.18 4.13; H5 -2.11 -3.39 5.19; C6 -0.02 -2.86 5.62; C7 -0.28 -2.42 7.07; H8 0.48 -1.71 7.41; H9 -0.27 -3.30 7.74; H10 -1.27 -1.94 7.16; C11 1.36 -3.54 5.53; H12 2.17 -2.83 5.75; H13 1.52 -3.99 4.54; H14 1.41 -4.36 6.27; N15 -0.08 -1.68 4.78; C16 3.18 2.32 5.52; H17 2.58 3.16 5.13; H18 3.79 1.93 4.70; H19 3.85 2.70 6.30; C20 2.26 1.23 6.10; C21 3.09 0.01 6.53; H22 2.45 -0.77 6.95; H23 3.82 0.31 7.29; H24 3.65 -0.41 5.68; C25 1.48 1.78 7.30; H26 2.18 2.05 8.11; H27 0.77 1.03 7.68; H28 0.92 2.68 7.02; N29 1.30 0.86 5.08; C30 -2.76 -0.07 5.57; H31 -2.89 0.01 6.66; H32 -2.66 -1.13 5.29; H33 -3.67 0.33 5.08; N34 -1.60 0.69 5.13; C35 -1.71 2.11 5.45; H36 -1.81 2.25 6.54; H37 -2.61 2.52 4.96; H38 -0.84 2.66 5.08; C39 3.02 -0.09 2.49; H40 2.95 1.00 2.42; H41 3.92 -0.48 1.91; H42 3.30 -0.36 3.52; N43 1.81 -0.76 2.05; C44 1.92 -2.17 2.37; H45 2.32 -2.32 3.39; H46 0.97 -2.70 2.28; H47 2.76 -2.71 1.78; Mo(s) 4.11 -0.20 -0.19; Mo(s) 1.39 -0.25 -0.01; Mo(s) 2.29 -2.76 -0.20; O(l) -0.49 1.11 2.53; O(l) -1.81 -4.82 1.98; C(l) 5.99 0.72 1.55"}}, "notes": ["Mo((CH3)3CN)2(N(CH3)2)2* is bound differently on the clean face (Mo to 4 Mo; N to 1 Mo (×4)), so the two faces' values are of unlike states.", "The two faces' tops are bound in unlike ways, so their difference includes a change of path.", "Where a top lies below the reactants or the products, the barrier is only the rise to the higher of those.", "In RPBE the reactant lies above the free molecule at this structure, so barriers and rates from that state mean little there."], "doubts": ["The barrier to getting through the layer from the gas has no estimate here, and may be what limits this step."], "run_times": ["a search for a fragment's layers with the learned potential PET-MAD (166 atoms): 9,360 s on 16 vCPUs (AMD EPYC).", "anneals by molecular dynamics, and relaxations with a learned potential, and not DFT (132 atoms): 78 s on one shared H100.", "relaxations with a learned potential, and not DFT (132 atoms): 2 s on one shared H100.", "rev-vdW-DF2 relaxation of a slab in our DFT code, 4 runs (132 atoms): 332 to 587 s each on 16 vCPUs (AMD EPYC, Intel Xeon).", "rev-vdW-DF2 single point on a slab in our DFT code, with a search for lower electronic states, 2 runs (132 atoms): 164 to 453 s each on 16 vCPUs (AMD EPYC, Intel Xeon).", "a search for a fragment's poses with the learned potential PET-MAD (147 atoms): 1,526 s on 16 vCPUs (AMD EPYC).", "a search for a step's saddles with the learned potential PET-MAD, 2 runs (147 to 179 atoms): 1,237 to 7,254 s each on 16 vCPUs (AMD EPYC, Intel Xeon).", "a search for a fragment's poses among spectators with the learned potential PET-MAD (179 atoms): 2,380 s on 16 vCPUs (AMD EPYC).", "rev-vdW-DF2 search for a saddle and its ends in our DFT code, with the learned potential PET-MAD choosing the steps (179 atoms): 6,099 s on 16 vCPUs (Intel Xeon).", "a run of our DFT code that needed more memory, 2 runs (132 to 179 atoms): 203 to 214 s each on 16 vCPUs (AMD EPYC).", "rev-vdW-DF2 single point on a slab in our DFT code, with a search for lower electronic states, 2 runs (132 to 179 atoms): 393 to 1,333 s each on 32 vCPUs (AMD EPYC, Intel Xeon).", "r²SCAN+rVV10 single point on a slab in our DFT code, with a search for lower electronic states, 2 runs (132 to 179 atoms): 353 to 405 s each on 16 vCPUs (AMD EPYC).", "optB88-vdW single point on a slab in our DFT code, with a search for lower electronic states, 2 runs (132 to 179 atoms): 203 to 277 s each on 16 vCPUs (Intel Xeon).", "RPBE single point on a slab in our DFT code, with a search for lower electronic states, 2 runs (132 to 179 atoms): 172 to 350 s each on 16 vCPUs (Intel Xeon).", "rev-vdW-DF2 force constants of an adsorbate by finite differences in our DFT code, 8 runs (179 atoms): 1,355 to 2,500 s each on 16 vCPUs (AMD EPYC, Intel Xeon)."]}